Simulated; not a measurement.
{"material": "amorphous Sn₅₂In₄₈ oxide", "nominal_atomic_percent": {"In": 17.39, "O": 63.77, "Sn": 18.84}, "how_its_cells_were_made": "The learned potential PET-MAD-S 1.6 cooled 6 melts of about 101 atoms (starting temperature 3300 to 3800 K) at 73 to 230 K/ps, with its pressure corrected to DFT's, to 45% of their starting temperature, and then to 300 K in a few ps. VASP, in r²SCAN+rVV10 without spin, then relaxed each glass's atoms and volume at 0 K. Springs kept the hot anions from pairing. So fast a quench leaves more disorder than a real glass has, and the composition may really crystallise or unmix.", "cell": "Number 1 of 6. One cell's values scatter about the glass's.", "atoms_in_the_cell": {"In": 18, "O": 65, "Sn": 19}, "structure": {"method": "A learned potential's quench, last relaxed in r²SCAN+rVV10 by our DFT code.", "cubic_cell_side_angstrom": 11.076, "positions_angstrom": {"In": [[1.23, 0.26, 9.38], [4.11, 6.52, 4.23], [5.03, 5.77, 8.17], [1.44, 2.13, 1.94], [3.39, 3.52, 10.52], [10.45, 8.98, 6.93], [9.96, 2.76, 10.94], [3.15, 9.07, 7.13], [9.31, 1.69, 5.51], [1.68, 5.66, 1.38], [9.16, 4.26, 2.52], [6.66, 2.32, 0.27], [7.15, 7.34, 2.91], [4.33, 3.86, 2.55], [8.19, 3.44, 8.24], [4.52, 7.56, 0.79], [2.08, 5.55, 7.3], [1.63, 9.78, 1.96]], "O": [[7.08, 0.29, 8.09], [8.87, 6.28, 2.39], [4.88, 2.11, 7.14], [8.59, 0.71, 3.52], [8.98, 6.12, 7.79], [10.36, 7.38, 5.51], [10.26, 4.6, 4.28], [2.03, 9.4, 8.97], [6.6, 4.41, 9.07], [5.2, 2.83, 4.14], [8.14, 1.89, 10.02], [8.04, 3.97, 0.65], [7.6, 8.87, 4.45], [0.19, 4.83, 6.64], [5.8, 5.44, 3.46], [10.3, 8.0, 9.03], [7.83, 9.7, 9.86], [4.92, 6.22, 10.2], [5.22, 5.35, 6.1], [9.97, 3.98, 9.32], [1.13, 6.25, 9.06], [4.9, 8.24, 5.52], [7.19, 1.65, 5.63], [5.13, 8.13, 2.9], [2.14, 6.09, 5.07], [1.25, 0.4, 3.23], [3.23, 10.62, 5.42], [0.25, 2.07, 5.11], [2.45, 7.61, 0.5], [0.18, 9.02, 0.55], [3.51, 2.22, 1.35], [4.84, 9.6, 10.95], [2.54, 3.69, 6.15], [8.61, 8.93, 2.03], [5.27, 1.05, 10.27], [9.32, 1.82, 7.58], [3.43, 4.26, 8.54], [8.34, 8.89, 7.1], [3.68, 10.47, 2.36], [1.27, 9.07, 6.0], [10.93, 6.37, 0.22], [10.59, 10.5, 8.25], [6.37, 7.52, 8.01], [2.6, 8.44, 3.56], [8.23, 3.96, 6.18], [7.69, 3.29, 3.58], [2.05, 3.72, 3.22], [5.75, 10.92, 4.6], [4.85, 10.18, 7.74], [10.55, 0.91, 10.3], [1.57, 3.88, 0.36], [3.41, 7.09, 7.6], [10.49, 2.79, 1.81], [2.61, 1.87, 9.42], [6.07, 1.03, 1.78], [10.95, 9.02, 3.26], [5.28, 3.91, 0.51], [2.11, 0.12, 0.39], [0.5, 6.62, 2.76], [10.22, 10.66, 5.38], [8.38, 6.51, 10.28], [1.75, 0.82, 7.16], [7.67, 6.3, 5.15], [6.49, 6.93, 1.01], [3.59, 5.8, 2.17]], "Sn": [[6.69, 5.4, 10.88], [1.23, 0.2, 5.27], [4.31, 9.61, 4.01], [10.15, 7.65, 1.65], [5.79, 0.53, 6.54], [9.17, 9.91, 3.71], [9.5, 5.59, 5.91], [1.0, 3.96, 4.9], [10.24, 5.9, 9.42], [9.02, 0.36, 8.96], [6.68, 1.46, 3.63], [4.14, 0.36, 0.75], [8.18, 7.93, 8.89], [3.01, 2.39, 7.55], [1.14, 8.03, 10.11], [6.86, 7.92, 6.07], [0.98, 7.65, 4.43], [5.92, 10.37, 9.45], [6.53, 4.32, 4.99]]}}, "density": {"method": "The volume that VASP's r²SCAN+rVV10 gave after the learned potential's quench.", "known_error": "It was 4% from the measured density (root mean square) in 45 oxide glasses and dense films.", "g_per_cm3": 6.55}, "thermal_conductivity": {"method": "Calculated by the harmonic theory of Allen and Feldman, in r²SCAN+rVV10 without spin, by our plane-wave PAW DFT code. That relaxed the cell's atoms again at its volume, to 0.003 eV/Å, and found its force constants by perturbation theory, at 500 eV and Γ. They were interpolated to 4×4×4 wavevectors, with the long-ranged forces of the Born charges. A mode's diffusivity sums its couplings to the others by the heat flux, and we gave that sum's delta function a Gaussian's standard deviation of 1 meV, which is four spacings of the lower half of the modes. The modes have Bose–Einstein statistics, and the structure is frozen at every temperature. Anharmonicity, the long free paths of sound waves, any electrons' heat and a film's interfaces are left out.", "known_error": "It usually reads low, and it failed its check on films. For about 55 bulk oxide glasses at room temperature, it gave a median 0.8 of the measured value, and 0.65 to 1.1 for eight in ten. About a quarter of those were measured as diffusivities, which we multiplied by our own heat capacities. For 19 oxide and nitride films the median was 0.8 too, but that range was 0.5 to 1.6, and it predicted the changes between one laboratory's films no better than assuming none. In–Zn and In–Ga–Zn oxides read 0.45 to 0.75, and no oxide of Hf or Zr could be checked. Other temperatures are nearly unchecked, and the cold values can be much lower still, as Si₃N₄'s was at 100 K.", "at_300_k_w_per_m_k": 0.742, "along_x_y_and_z_at_300_k_w_per_m_k": [0.773, 0.688, 0.766], "by_temperature_w_per_m_k": {"100 K": 0.412, "150 K": 0.543, "200 K": 0.634, "250 K": 0.698, "300 K": 0.742, "400 K": 0.797, "500 K": 0.827, "600 K": 0.844}}, "dielectric_response": {"method": "Perturbation theory in r²SCAN+rVV10 by our DFT code, on a shifted 2×2×2 mesh, with the ions' part from the harmonic modes at Γ. One soft mode can dominate that part in a cell.", "known_error": "These weren't themselves checked against measurements. In 356 oxide cells both constants were a median 2% above those of a method in VASP, whose static constant erred by about 25% against measured oxides. That one was 1.6 to 1.8 times too high for five of nine films with much La or Zr, and only 0.4 to 0.6 of the four highest measured constants, those of Nb₂O₅, SrTa₂O₆, LaLuO₃ and a bismuth borate.", "electronic_dielectric_constant": 4.28, "static_dielectric_constant": 15.3, "mean_born_charges_e": {"In": 3.34, "O": -2.09, "Sn": 3.97}}, "notes_on_the_results": {"remarks": ["1 of the 6 melts showed Bragg peaks at first, and ended amorphous only when cooled again, faster."]}, "run_times": ["r²SCAN+rVV10 relaxation, perturbation theory with a field and Allen–Feldman sums in our DFT code (102 atoms): 750 s on 16 vCPUs (AMD EPYC)."]}